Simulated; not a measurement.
{"formula": "Ru3Ir", "space_group": "Pmmn", "property": "optical response and colour of a metal", "method": {"name": "r²SCAN", "program": "dft", "known_error": "In our tests on 21 metals, its reflectance near 633 nm missed the measured one by 4 percentage points in the median, but by 19 to 28 in copper, TiN and AuAl₂, and in an earlier test by 38 in VN."}, "notes": ["The spectrum is that of independent particles, without local fields or spin–orbit coupling. The free electrons' damping isn't calculated, but taken as 0.1 eV. The transitions between bands are smeared by 0.1 eV, and their lifetimes, which would smooth peaks and dips, are left out.", "A reflectance is a flat surface's at normal incidence, and the colour is that of its mirror reflection in daylight. They and ε are means over polarisations. The film is free-standing and has that mean ε, and the sunlight is AM1.5G. The sphere is far smaller than the wavelength, and a value for a range is a mean over photon energy. The dip is the lowest clear local minimum from 390 to 750 nm, and its place is only rough.", "The lowest plasmon is taken as the first energy at which ε₁ rises through zero with an ε₂ under 2, or under 5 if that zero is sharp. The strongest peak of energy loss can lie far higher. Over 8 eV ε₁ often grazes zero, so the plasmon can be many eV wide, and another zero could have counted. Its energy hasn't been tested against measurement."], "values": {"unscreened_plasma_energy_of_free_electrons_eV": 8.26, "least_unscreened_plasma_energy_over_polarisations_eV": 8.01, "polarisation_of_plasmon_and_onset": "none, as they are those of the mean ε", "lowest_plasmon_eV": 10.49, "interband_onset_eV": null, "reflectance_percent": {"450 nm": 73, "550 nm": 70, "633 nm": 66, "650 nm": 65}, "permittivity_at_633_nm": {"ε1": 9.9, "ε2": 48}, "dip_in_reflectance": {"wavelength_nm": 690, "reflectance_percent": 64}, "interband_ε2": {"0.5 eV": 43, "0.75 eV": 42, "1 eV": 39, "1.25 eV": 34, "1.5 eV": 40, "2 eV": 49, "3 eV": 31, "5 eV": 8.8}, "colour_CIELAB": {"L*": 87, "a*": -2, "b*": -3, "C*": 4}, "sunlight_absorbed_by_an_opaque_piece_percent": 28, "daylight_through_a_10_nm_film_percent": 6, "width_of_hyperbolic_range_eV": 0.0, "absorption_of_a_small_sphere_in_water_um2_per_um3": {"400 to 700 nm": 5.5, "700 to 1350 nm": 3.1}, "mean_interband_ε2_from_800_to_2500_nm": 39}, "structure": {"origin_choice": 2, "cell": {"a": 4.284, "b": 5.425, "c": 4.7}, "sites": [["Ru", "2a", 0.25, 0.25, 0.1683], ["Ru", "4e", 0.25, 0.5007, 0.6658], ["Ir", "2b", 0.25, 0.75, 0.1667]], "relaxed_in": "r²SCAN", "starting_structure": "a calculated one from the Alexandria database"}, "ground_state": {"method": "r²SCAN", "program": "dft", "energy_above_hull_meV_per_atom": 0, "magnetic_order": "none"}, "notes_on_the_results": {"notes": ["The free electrons' plasma energy is 8.26 eV (8.6 along a, 8.1 along b and 8.0 along c). The mean ε₁ first rises through zero at 1.50 eV, but with an ε₂ of 42 that is too damped to count as a plasmon. The lowest zero that is sharp, or has little loss, is the plasmon at 10.49 eV.", "Up to 8 eV, the mean ε₂ of the transitions between bands has a local peak of 59 at 2.3 eV. It is already over 1 at 0.3 eV, the lowest energy that is looked at, so no onset is given. A clear window, in which it stays under 1 just above the plasmon, is looked for only where the plasmon lies under 5 eV.", "At 633 nm, by axis, ε is −11 + 47i along a, 20 + 48i along b and 21 + 49i along c. Depending on the polarisation, it reflects 70% along a, 63% along b and 63% along c, a contrast of 7 points.", "The absorption of a small sphere of it in water has no strong, clear peak between 0.5 and 5 eV, but rises to 34 μm² per μm³ by 5 eV. The sphere's plasmon needs ε₁ near −3.5 and a small ε₂.", "From 1.25 eV to 2.34 eV, ε₁ is negative for one polarisation and positive for another. But to count as hyperbolic it has to be larger in size than ε₂ in both, and no such range is 0.05 eV wide. Within that stretch it comes nearest at 1.70 eV, where ε is −15 + 48i along a, 13 + 39i along b and 13 + 39i along c."]}, "run_times": {"this_property": ["r²SCAN single point with independent-particle optics (8 atoms, 560 k-points, 280-point k-mesh for the optics, 143 bands, k·p interpolation between the k-points): 2.7 min on 4 vCPUs (AMD EPYC)."]}}